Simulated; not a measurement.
{"formula": "CrO2", "space_group": "P4_2/mnm", "property": "sound speeds, the Debye temperature, and rough estimates of the thermal conductivity", "method": {"name": "Christoffel's equation for sound, starting from the crystal as relaxed in AM05", "program": "VASP 6.6.1", "run_in": "AM05", "by_quantity": ["Debye temperature, longitudinal speed of sound, transverse speed of sound: AM05, from the elastic constants"], "in_general": "The elastic constants, from strained cells in the ground state's own method, give the speeds and the Debye temperature. Cahill's model gives the conductivity of a glass, and Slack's formula a rough one for the crystal, with no scattering calculated and the anharmonicity guessed from Poisson's ratio. In our test on 51 measured crystals, with r²SCAN's elastic constants, Slack's was typically off by a factor of 2.6, either way. The ground state's own program gives the stresses. Our own scripts fit the elastic constants to them, and apply the published formulas.", "caveats": ["The ground state's runs didn't search the filling of the open d or f shell, so a state of lower energy, perhaps with a gap, may have been missed."]}, "structure": {"cell": {"a": 4.399, "c": 2.882}, "sites": [["Cr", "2a", 0, 0, 0], ["O", "4f", 0.3035, 0.3035, 0]], "relaxed_in": "AM05", "starting_structure": "a measured one from the Crystallography Open Database"}, "values": {"longitudinal_sound_speed_of_a_polycrystal_in_km/s": 9.09, "shear_sound_speed_of_a_polycrystal_in_km/s": 4.93, "Debye_mean_of_the_sound_speeds_in_km/s": 5.39, "highest_sound_speed_in_any_direction_in_km/s": 10.05, "lowest_sound_speed_in_any_direction_in_km/s": 2.99, "acoustic_impedance_of_a_polycrystal_in_MRayl": 45.5, "Debye_temperature_from_the_elastic_constants_in_K": 763, "least_lattice_thermal_conductivity_at_300_K_by_Cahill's_model_in_W/(m_K)": 1.61, "lattice_thermal_conductivity_at_300_K_by_Slack's_formula_in_W/(m_K)": null}, "notes_on_the_results": {"notes": ["Sound, from the elastic constants by VASP's AM05: in a polycrystal 9.09 km/s lengthwise and 4.93 in shear, from a bulk modulus of 251 GPa, a shear modulus of 121 GPa and a density of 5.00 g/cm³. Its acoustic impedance is 45.5 MRayl.", "The three waves' speeds in km/s are 7.91, 6.87 and 5.30 along a; 9.94, 5.30 and 5.30 along c. Over all directions they range from 2.99 to 10.05.", "Debye temperature: 763 K, from a mean speed of 5.39 km/s, which is over the single crystal's directions and weights the slowest waves most.", "Cahill's model gives 1.61 W/(m K) at 300 K for the conductivity that its lattice would have as a glass, which is roughly the least that it could have.", "In AM05 it is a metal, whose electrons carry and scatter heat, so Slack's estimate is left out."]}, "run_times": {"this_calculation": ["The learned potential PET-OMat, finite-difference Hessian to precondition DFT's relaxation, 5 runs (6 atoms): 11 to 12 s each on 4 vCPUs (AMD EPYC), summing to 56 s.", "VASP, AM05 relaxation in a fixed cell for the elastic constants, 5 runs (6 atoms, 5,888 k-points, spin-polarised): from 4.5 min (2 steps) to 84 min (5 steps) on 16 vCPUs (Intel Xeon), summing to 3.1 h.", "Together these used 49 vCPU-hours."]}}